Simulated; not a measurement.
{"formula": "Cd3ZnO4", "space_group": "Pmn2_1", "property": "Pockels effect", "method": {"name": "r²SCAN perturbation theory for χ⁽²⁾, the Raman tensors, the Born charges and the vibrations at Γ, in a clamped cell at 0 K and at low optical frequency", "program": "The DFT code, with our own scripts for combining those by Veithen, Gonze and Ghosez's formula", "known_error": "The error of these figures isn't known, since our tests against measurement counted no such run."}, "notes": ["r²SCAN can make the gap of an oxide of Zn far too narrow and the electrons' response too large, as in our tests it made ZnO's d₃₃ three times what Zu et al. (arXiv:2304.14532) measured.", "The remaining notes are on the crystal's structure and ground state.", "The gap of an oxide of Zn, Cd, In or tetravalent Sn in r²SCAN is often half the real one."], "caution": "Some of these results are doubtful; see the notes after them.", "structure": {"cell": {"a": 7.052, "b": 6.117, "c": 5.57}, "sites": [["Cd", "2a", 0, 0.1581, 0], ["Cd", "4b", 0.2477, 0.3307, 0.498], ["Zn", "2a", 0, 0.8292, 0.4963], ["O", "2a", 0, 0.1361, 0.6028], ["O", "2a", 0, 0.8259, 0.1433], ["O", "4b", 0.233, 0.6771, 0.6003]], "relaxed_in": "r²SCAN", "starting_structure": "a calculated one from the Alexandria database"}, "values": {"largest_r_pm_per_V": null, "largest_n3r_pm_per_V": null, "largest_n3r_over_the_permittivity_along_the_field_pm_per_V": null}, "ground_state": {"method": "r²SCAN", "program": "dft", "energy_above_hull_meV_per_atom": 62, "magnetic_order": "none"}, "notes_on_the_results": {"notes": ["This run failed a check, so its figures are only in these notes, as calculated, and aren't given as values. In r²SCAN the gap is only 0.27 eV, under our limit of 0.3 eV, below which a response of third order may be far off. In r²SCAN the least direct gap is only 0.27 eV, under our limit of 0.7 eV, below which a response of third order depends strongly on the gap, and may not be converged. In r²SCAN the least direct gap is only 0.27 eV, under our limit of 0.3 eV, below which the response to a field may not be converged.", "The electrons' response keeps r²SCAN's own gap, which is about 0.3 eV on its k-mesh, though a mesh can miss the band edges. The cell is clamped, as above its acoustic resonances, so the part that a piezoelectric strain adds is left out.", "r in pm/V, with its electrons' and its ions' parts in brackets, and x, y and z along a, b and c: r₅₁ = +12.0 (+13.7, −1.69), r₁₃ = +11.4 (+12.5, −1.13), r₄₂ = +11.2 (+12.7, −1.50), r₂₃ = +10.5 (+11.6, −1.15), r₃₃ = −2.67 (−10.5, +7.83), and symmetry gives the rest.", "The largest coefficient for any polarisation of the light and direction of the field is 13.2 pm/V, for light polarised at θ = 54° from z and φ = 0° from x, and a field at θ = 60° from z and φ = 0° from x. The clamped permittivity along that field is 12.2.", "Of that coefficient, taken as positive, the electrons give +13.6 pm/V and the ions −0.43. The ions' largest parts come from the vibrations at 358 cm⁻¹ (−1.09 pm/V, with its kinetic energy 86% on O) and 324 cm⁻¹ (+0.85 pm/V, with 86% on O).", "The electrons' refractive index n at low frequency is 2.675 for light polarised along a, 2.666 along b and 2.552 along c. A field E changes the refractive index n by −n³rE/2.", "The product n³r reaches 241 pm/V, for about the same light and field as r.", "The ratio of n³r to the clamped permittivity along the field reaches 19.7 pm/V, for about the same light and field as r."]}, "run_times": {"this_property": ["r²SCAN DFPT Raman tensors and χ⁽²⁾ with their ground state (16 atoms, 4×4×4 k-mesh, 640-point k-mesh for the density and further k-points of its own for the field's response): 19 min on 16 vCPUs (AMD EPYC).", "r²SCAN DFPT Γ-point phonons, permittivity and Born charges with their ground state (16 atoms, 160 k-points, 1,848-point k-mesh for the density and further k-points of its own for the field's response): 14 s on one H100 GPU.", "Together these used 5.1 vCPU-hours and 14 s of an H100."]}}